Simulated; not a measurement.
{"material": "PtIn₂ on GaSb(001)", "family": "metallic compounds on III–V and II–VI semiconductors", "design": {"semiconductor": "GaSb", "face": "(001)", "contact": "PtIn2"}, "name": "PtIn₂ on GaSb(001)", "semiconductor": "GaSb", "semiconductor_face": "(001)", "contact": "PtIn2", "contact_structure": "relaxed from COD 9009697", "contact_space_group": "Fm-3m", "spin": "none, so any magnetic order is left out", "terminating_element": null, "segregated_element": null, "method": "Periodic cells of alternating semiconductor and contact, each with two interfaces and its own orientation of the contact, which takes the strain. The learned potential PET-MAD chose each cell's endings and arrangement. Our DFT code then relaxed all but the semiconductor's middle in r²SCAN (PAW, 480 eV). A barrier joins r²SCAN's Fermi level to the bulk's HSE06 band edges through the electrostatic potential in that middle, with spin–orbit coupling in the valence edge. It and the interface energy are means of the cell's two interfaces. The interface energy is against the bulk semiconductor and the strained contact, whose strain energy is the learned potential's, at the chemical potentials given, which are in the middle of any range that is left free, and against the pure element for any added atoms. That with no reservoir has each cell at the potentials that favour it least, of those that the two crystals allow. A relaxation has settled once its forces are under 0.12 eV/Å and the next step promises under 0.03 eV, or once they are under 0.35 eV/Å and two steps have gained under 0.03 eV.", "check_against_measurements": {"summary": "This method failed its comparison with measurements on such contacts. Against 47 published barriers of cleanly laid contacts on III–V crystals, nearly all pure metals and two on an antimony-covered face, it was 0.30 eV off (root mean square), and 0.19 eV too low on average. The difference between two contacts on one crystal was 0.22 eV off, which is worse than the 0.17 eV of predicting none, though the difference between two semiconductors under one metal did beat that. These compounds, the ordered alloys and interface energies are unchecked. So these values are this method's, and aren't known to be a real contact's.", "properties": {}}, "notes": ["with one cell, the barrier is that of the arrangement found, and another search could give a different one", "every interface is clean and at 0 K; the search lets the outer 3 to 4 Å of each crystal mix, which for a reactive metal can take up most or all of the contact, as that may be only 11 Å thick", "the search is short and can miss the lowest arrangement, and the barriers have no image lowering or band bending", "the k-mesh is shifted to leave out the zone's centre, so states at a band's very edge aren't sampled; a negative barrier means that the Fermi level lies in the band, and its size is rough", "VASP supplied the band edges' small steps from the k-mesh to the true extrema, and the spin–orbit shift"], "electron_barrier_eV": 0.31, "hole_barrier_eV": 0.23, "hse06_band_gap_eV": 0.54, "interface_energy_J_per_m2": 0.58, "interface_energy_with_no_reservoir_J_per_m2": 0.97, "values_are": "means over the cells", "cells_without_a_result": 0, "barrier_standard_error_eV": 0.14, "barrier_standard_error_is": "from the 0.14 eV by which such a contact's cells usually scatter", "chemical_potentials_against_the_elements_eV": {"Ga": -0.23, "Sb": -0.23, "Pt": -0.91, "In": -0.46}, "cells": [{"contact_face": "(100)", "contact_strains_percent": [-4.2, -4.2], "area_angstrom2": 37.6, "formula": "Ga16In16Pt10Sb16", "electron_barrier_eV": 0.31, "hole_barrier_eV": 0.23, "interface_energy_J_per_m2": 0.58, "k_mesh": [4, 4, 1], "largest_force_eV_per_angstrom": 0.06, "relaxation_settled": true, "thickest_mixed_layer_angstrom": 0.0, "contact_atoms": 26, "contact_atoms_over_3.6_angstrom_from_the_semiconductors": 16, "structure_from_the_learned_potential": {"lattice_angstrom": [[4.336, 4.336, 0.0], [-4.336, 4.336, 0.0], [-0.01, -4.308, 38.528]], "species": ["In", "In", "In", "In", "Pt", "Pt", "Ga", "Sb", "Sb", "Ga", "Ga", "Sb", "Sb", "Ga", "Ga", "Sb", "Sb", "Ga", "Ga", "Sb", "Sb", "Ga", "Ga", "Sb", "Sb", "Ga", "Ga", "Sb", "Sb", "Ga", "Ga", "Sb", "Sb", "Ga", "Ga", "Sb", "Sb", "Ga", "Pt", "Pt", "In", "In", "In", "In", "Pt", "Pt", "In", "In", "In", "In", "Pt", "Pt", "In", "In", "In", "In", "Pt", "Pt"], "cartesian_positions_angstrom": [[-0.0, 6.506, -13.505], [2.17, 4.342, -13.397], [-2.168, 4.342, -13.397], [0.001, 2.172, -13.304], [-2.122, 6.511, -11.686], [2.122, 6.51, -11.687], [0.002, 6.516, -10.442], [2.167, 4.344, -10.088], [-2.166, 4.344, -10.09], [0.0, 0.036, -8.478], [-0.001, 4.304, -8.476], [0.0, 2.17, -6.899], [0.0, 6.505, -6.924], [-2.168, 2.168, -5.366], [2.168, 2.168, -5.366], [-2.168, 4.336, -3.833], [2.168, 4.336, -3.833], [0.0, 0.0, -2.3], [0.0, 4.336, -2.3], [0.0, 2.168, -0.766], [0.0, 6.504, -0.766], [-2.168, 2.168, 0.766], [2.168, 2.168, 0.766], [-2.168, 4.336, 2.3], [2.168, 4.336, 2.3], [0.0, 0.0, 3.833], [0.0, 4.336, 3.833], [0.0, 2.168, 5.366], [0.0, 6.504, 5.366], [-2.168, 2.177, 6.902], [2.168, 2.156, 6.902], [2.167, 4.335, 8.431], [-2.167, 4.334, 8.466], [4.297, 4.334, 10.012], [0.038, 4.335, 10.014], [-0.002, 2.167, 11.624], [0.001, 6.506, 11.624], [-2.163, 4.352, 11.983], [-2.169, 2.235, 13.223], [-2.171, 6.473, 13.225], [2.167, 4.358, 14.834], [-0.003, 6.526, 14.935], [0.0, 2.192, 14.936], [-2.171, 4.354, 15.04], [0.026, 4.359, 16.648], [-0.034, 0.021, 16.647], [-0.004, 6.528, 18.336], [-0.004, 2.192, 18.329], [2.164, 4.362, 18.341], [-2.172, 4.362, 18.336], [-2.171, 2.196, 20.034], [2.159, 2.19, 20.034], [-2.175, 4.363, 21.734], [2.161, 4.363, 21.727], [-0.006, 2.197, 21.729], [-0.006, 6.533, 21.725], [-0.008, 4.394, 23.42], [-0.01, -0.0, 23.421]]}, "structure_relaxed_in_r2scan": {"lattice_angstrom": [[4.336, 4.336, 0.0], [-4.336, 4.336, 0.0], [-0.007, -4.312, 38.399]], "species": ["In", "In", "In", "In", "Pt", "Pt", "Ga", "Sb", "Sb", "Ga", "Ga", "Sb", "Sb", "Ga", "Ga", "Sb", "Sb", "Ga", "Ga", "Sb", "Sb", "Ga", "Ga", "Sb", "Sb", "Ga", "Ga", "Sb", "Sb", "Ga", "Ga", "Sb", "Sb", "Ga", "Ga", "Sb", "Sb", "Ga", "Pt", "Pt", "In", "In", "In", "In", "Pt", "Pt", "In", "In", "In", "In", "Pt", "Pt", "In", "In", "In", "In", "Pt", "Pt"], "cartesian_positions_angstrom": [[0.0, 6.507, -13.445], [2.169, 4.341, -13.366], [-2.166, 4.34, -13.357], [0.001, 2.17, -13.284], [-2.136, 6.51, -11.635], [2.137, 6.509, -11.635], [0.0, 6.51, -10.351], [2.168, 4.342, -10.068], [-2.17, 4.342, -10.067], [-0.002, 0.043, -8.464], [-0.0, 4.301, -8.466], [-0.0, 2.172, -6.896], [-0.0, 6.507, -6.915], [-2.168, 2.168, -5.366], [2.168, 2.168, -5.366], [-2.168, 4.336, -3.833], [2.168, 4.336, -3.833], [0.0, 0.0, -2.3], [0.0, 4.336, -2.3], [0.0, 2.168, -0.766], [0.0, 6.504, -0.766], [-2.168, 2.168, 0.766], [2.168, 2.168, 0.766], [-2.168, 4.336, 2.3], [2.168, 4.336, 2.3], [0.0, 0.0, 3.833], [0.0, 4.336, 3.833], [0.0, 2.168, 5.366], [0.0, 6.504, 5.366], [-2.168, 2.171, 6.907], [2.168, 2.162, 6.908], [2.169, 4.334, 8.44], [-2.167, 4.333, 8.462], [4.298, 4.332, 10.016], [0.039, 4.33, 10.017], [-0.002, 2.164, 11.626], [0.003, 6.501, 11.625], [-2.167, 4.347, 11.927], [-2.168, 2.21, 13.206], [-2.168, 6.487, 13.203], [2.166, 4.352, 14.858], [-0.002, 6.522, 14.931], [0.001, 2.186, 14.942], [-2.169, 4.35, 15.019], [0.018, 4.361, 16.6], [-0.021, 0.013, 16.6], [-0.004, 6.524, 18.302], [-0.003, 2.187, 18.301], [2.166, 4.357, 18.309], [-2.17, 4.359, 18.311], [-2.176, 2.186, 19.993], [2.168, 2.195, 19.995], [-2.173, 4.359, 21.683], [2.162, 4.359, 21.684], [-0.004, 2.194, 21.678], [-0.004, 6.531, 21.681], [0.001, 4.383, 23.382], [-0.012, 0.007, 23.382]]}}], "notes_on_the_results": {"notes": ["the search could add or remove atoms at the chemical potentials given, as if from a reservoir, and the interface energy includes what that gained; had the two crystals been their only source, with pure elements left over, the same cells would give 0.97 J/m², or less if those elements reacted in turn", "the calculated gap is 0.2 to 0.4 eV narrower than the measured one"]}, "run_times": ["structure search with the learned potential PET-MAD (58 atoms): 444 s on 16 vCPUs (AMD EPYC).", "r²SCAN relaxation in our DFT code (58 atoms): 46 s on 16 vCPUs (AMD EPYC).", "r²SCAN single point in our DFT code (58 atoms): 144 s on 16 vCPUs (AMD EPYC)."]}